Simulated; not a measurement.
{"formula": "AuSb2H4F16", "space_group": "P-1", "property": "magnetic ordering temperature, exchange couplings and magnons", "method": {"name": "r²SCAN+rVV10 fit to collinear orders' energies, with a classical Monte Carlo", "program": "The DFT code and UppASD 6.0.2", "known_error": "On insulators in our tests, it came within a quarter of the measured ordering temperature for 8 of 17, and was mostly too high."}, "notes": ["These values belong to the calculated collinear order, which may well not be the real one, and another order would have others.", "The couplings are from the energies of collinear orders, with the relaxed crystal held. 14 runs were made, in cells of up to 46 atoms. The k-meshes have 18 to 27 points.", "The model leaves out anisotropy, which can hold a collinear order against a small gain.", "The Curie–Weiss temperature is much rougher than an ordering temperature, and can have the wrong sign where couplings compete.", "A coupling's neighbours are the number of such pairs that an atom of its first site has, on average.", "With the same couplings, quantum spins S would have mean-field and Curie–Weiss temperatures (S + 1)/S times as large as these classical ones.", "The values leave out spin–orbit coupling.", "The remaining notes are on the crystal's structure and ground state.", "Without a U, the gap in r²SCAN+rVV10 of a compound with moments on an open d shell can be several times too narrow.", "With spin–orbit coupling a gap in r²SCAN+rVV10 is usually too narrow, so it needn't be nearer the real one than the gap without.", "r²SCAN+rVV10 can choose the wrong magnetic order, or give one to a crystal that really has none."], "caution": "Some of these results are doubtful; see the notes after them.", "structure": {"cell": {"a": 5.509, "b": 5.492, "c": 9.115, "alpha": 90.09, "beta": 84.5, "gamma": 87.93}, "sites": [["Au", "1a", 0, 0, 0], ["Sb", "2i", 0.4249, 0.2932, 0.7383], ["H", "2i", 0.0871, 0.2545, 0.462], ["H", "2i", 0.123, 0.2276, 0.2457], ["F", "2i", 0.0043, 0.7224, 0.6227], ["F", "2i", 0.1767, 0.233, 0.6109], ["F", "2i", 0.208, 0.1891, 0.1451], ["F", "2i", 0.1818, 0.4561, 0.8652], ["F", "2i", 0.3093, -0.0075, 0.8385], ["F", "2i", 0.3492, 0.6878, 0.1202], ["F", "2i", 0.3535, 0.9015, 0.3828], ["F", "2i", 0.4783, 0.4186, 0.3554]], "relaxed_in": "r²SCAN+rVV10", "starting_structure": "a measured one from the Crystallography Open Database"}, "values": {"curie_temperature_K": null, "mean_field_temperature_K": null, "curie_weiss_temperature_K": -1.3, "model_keeps_the_order": false, "magnon_bandwidth_meV": null, "mean_spins_with_what_they_induce_μB": {"Au": 1.0}, "chief_couplings": [{"pair": "Au–Au", "distance_Å": 5.49, "neighbours": 2, "J_meV": -0.01}, {"pair": "Au–Au", "distance_Å": 5.51, "neighbours": 2, "J_meV": -0.16}, {"pair": "Au–Au", "distance_Å": 7.64, "neighbours": 2, "J_meV": -0.01}]}, "ground_state": {"method": "r²SCAN+rVV10", "program": "dft", "energy_above_hull_meV_per_atom": 0, "magnetic_order": "ferromagnetic", "kind_of_order_is_decided_in_this_method": false}, "notes_on_the_results": {"notes": ["They are fitted to E = −Σ J e·e over pairs of unit vectors, so a positive J favours parallel spins. There are 4 couplings, out to 9.1 Å, which take in those of longer bonds. Of the couplings, 1 is too small to tell from none, and taken as none. The fit has no separate term for one bond within that reach, at 7.92 Å, so its coupling is either missing or taken in by others. The fit misses the energies by 0.00 meV per spin, where those energies span 0.33 meV per spin. One of the orders lies 0.33 meV per spin below the calculated order.", "All of one atom's couplings add up to: Au −0.35 meV.", "Cooled in UppASD, the model ends in a spiral or canted state, 0.33 meV per spin below this order. In that state the Au–Au pairs at 5.49 Å that are parallel in this order have a mean cosine of −0.96, and the Au–Au pairs at 5.51 Å that are parallel in this order have a mean cosine of −1.00.", "In a classical Monte Carlo (UppASD) the cooled state orders at 0.05 K, against 1.3 K in mean field. Since that state isn't the collinear order that was calculated, neither of its temperatures is given as a value. Its couplings of over a twentieth of the strongest join the spins only into chains. The Monte Carlo's figure then rests on what little holds the order together, and on the shape of the sample that was simulated, so it isn't given as a value. Whether and where the real crystal orders would also depend on quantum fluctuations and on the anisotropy, which is left out.", "The remaining notes are on the crystal's structure and ground state.", "Its volume ends 8% smaller and its cell's b ends 6% shorter than in the measured structure from which it began. The calculation leaves out thermal and zero-point expansion.", "The magnetic order is undecided, since the lowest states are too close to rank with confidence.", "The gap depends on the order: in r²SCAN+rVV10 and on the same k-points, another state, with opposed spins and no net moment, has a gap that is 0.08 eV wider."]}, "run_times": {"this_property": ["r²SCAN+rVV10 single point, 14 runs (46 atoms, spin-polarised): from 8 s (18 k-points) to 23 s (24 k-points) on 16 vCPUs (AMD EPYC), summing to 3.5 min.", "UppASD, classical Heisenberg Monte Carlo temperature scan with the model's ground state (1 spin and 3 couplings per cell, supercells of some thousands of spins): 34 s on 16 vCPUs (AMD EPYC).", "Together these used 65 vCPU-minutes."]}}